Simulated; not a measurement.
{"formula": "MgPd2Zn2", "space_group": "C2/m", "property": "optical response and colour of a metal", "method": {"name": "r²SCAN", "program": "dft", "known_error": "In our tests on 21 metals, its reflectance near 633 nm missed the measured one by 4 percentage points in the median, but by 19 to 28 in copper, TiN and AuAl₂, and in an earlier test by 38 in VN."}, "notes": ["The spectrum is that of independent particles, without local fields or spin–orbit coupling. The free electrons' damping isn't calculated, but taken as 0.1 eV. The transitions between bands are smeared by 0.1 eV, and their lifetimes, which would smooth peaks and dips, are left out.", "A reflectance is a flat surface's at normal incidence, and the colour is that of its mirror reflection in daylight. They and ε are means over polarisations. The film is free-standing and has that mean ε, and the sunlight is AM1.5G. The sphere is far smaller than the wavelength, and a value for a range is a mean over photon energy.", "The lowest plasmon is taken as the first energy at which ε₁ rises through zero with an ε₂ under 2, or under 5 if that zero is sharp. The strongest peak of energy loss can lie far higher. Over 8 eV ε₁ often grazes zero, so the plasmon can be many eV wide, and another zero could have counted. Its energy hasn't been tested against measurement."], "values": {"unscreened_plasma_energy_of_free_electrons_eV": 6.45, "least_unscreened_plasma_energy_over_polarisations_eV": 5.12, "polarisation_of_plasmon_and_onset": "in the direction in which the crystal conducts best", "lowest_plasmon_eV": 12.61, "interband_onset_eV": null, "reflectance_percent": {"450 nm": 47, "550 nm": 66, "633 nm": 71, "650 nm": 72}, "permittivity_at_633_nm": {"ε1": -12, "ε2": 10}, "interband_ε2": {"0.5 eV": 37, "0.75 eV": 45, "1 eV": 39, "1.25 eV": 25, "1.5 eV": 17, "2 eV": 9.2, "3 eV": 6.9, "5 eV": 5.8}, "plasmonic_quality_−ε1/ε2_at_633_nm": 1.2, "colour_CIELAB": {"L*": 85, "a*": -1, "b*": 16, "C*": 16}, "sunlight_absorbed_by_an_opaque_piece_percent": 30, "daylight_through_a_10_nm_film_percent": 41, "width_of_hyperbolic_range_eV": 0.0, "absorption_of_a_small_sphere_in_water_um2_per_um3": {"400 to 700 nm": 28, "700 to 1350 nm": 3.8}, "mean_interband_ε2_from_800_to_2500_nm": 33}, "structure": {"cell": {"a": 7.481, "b": 4.246, "c": 5.329, "beta": 119.44}, "sites": [["Mg", "2a", 0, 0, 0], ["Pd", "4i", 0.4036, 0, 0.1993], ["Zn", "4i", 0.203, 0, 0.6186]], "relaxed_in": "r²SCAN", "starting_structure": "a calculated one from the Alexandria database"}, "ground_state": {"method": "r²SCAN", "program": "dft", "energy_above_hull_meV_per_atom": 54, "magnetic_order": "none"}, "notes_on_the_results": {"notes": ["The free electrons' plasma energy is 6.45 eV (7.1 along b, 6.9 at 3° from a and 5.1 nearly perpendicular to the ab plane). The plasmon is given for light polarised in the direction in which the crystal conducts best. That polarisation's ε₁ first rises through zero at 3.47 eV, but with an ε₂ of 6.3 that is too damped to count as a plasmon. The lowest zero that is sharp, or has little loss, is the plasmon at 12.61 eV.", "Up to 8 eV, the mean ε₂ of the transitions between bands has local peaks of 49 at 0.8 eV and 9.8 at 4.0 eV. For light polarised in the direction in which the crystal conducts best, the ε₂ of the transitions between bands is already over 1 at 0.3 eV, the lowest energy that is looked at, so no onset is given. A clear window, in which it stays under 1 just above the plasmon, is looked for only where the plasmon lies under 5 eV.", "At 633 nm, by axis, ε is −16 + 8.2i along b, −16 + 8.6i at 3° from a and −3.5 + 13i nearly perpendicular to the ab plane. Depending on the polarisation, the reflectance runs from 53 to 81%, a contrast of 28 points.", "Between 0.5 and 5 eV, a small sphere of it in water absorbs with its most prominent peak at 3.16 eV, where its cross-section for each volume is 47 μm² per μm³ and ε is −1.9 + 5.8i for the polarisation that absorbs most. By 5 eV that cross-section has risen further, to 88. The sphere's plasmon needs ε₁ near −3.5 and a small ε₂.", "From 3.11 eV to 3.47 eV, ε₁ is negative for one polarisation and positive for another, and that is the widest of several such stretches. But to count as hyperbolic it has to be larger in size than ε₂ in both, and no such range is 0.05 eV wide. Within that stretch it comes nearest at 3.25 eV, where ε is −1.3 + 5.6i at 9° from a and 1.6 + 7.1i nearly perpendicular to the ab plane."]}, "run_times": {"this_property": ["r²SCAN single point with independent-particle optics (5 atoms, 800 k-points, 70 bands, k·p interpolation between the k-points): 64 s on 4 vCPUs (AMD EPYC)."]}}